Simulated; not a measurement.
{"formula": "TaMo", "space_group": "Pm-3m", "property": "relaxed structure and formation energy", "method": {"name": "r²SCAN", "program": "dft", "known_error": "On alloys and other crystals with few anions or none in our tests, it missed measured formation enthalpies by 0.05 eV per atom and volumes by 1.5% on average. Its competing phases and elements may have used any of our builds. Put on one zero, their energies agreed within 0.13 meV per atom in nine of ten, but about one magnetic run in fifty ended in another state."}, "notes": ["A learned potential took the relaxation's first steps, and DFT finished it. No distortion of lower symmetry was looked for, except any that an order of spins or orbitals brings, so the crystal may be unstable against one.", "The values with spin–orbit coupling rest on a further run, with no atom moved. All the others leave it out.", "The hull is built from a list of measured and predicted phases of these elements, in the same method. Most of those were relaxed by a learned potential and then loosely by DFT, which in a few left the potential's cell as it was.", "In our tests the cohesive energies of 22 transition metals missed by 0.4 eV per atom on average, and a compound carries its elements' errors in proportion.", "The states at the Fermi level are averaged over about 0.1 eV.", "The formation energy is relative to bcc Ta and bcc Mo."], "values": {"formation_energy_eV_per_atom": -0.199, "energy_above_hull_meV_per_atom": 0, "cohesive_energy_eV_per_atom": 6.99, "band_gap_eV": 0.0, "states_at_fermi_level_per_eV_per_atom": 0.57, "unenhanced_sommerfeld_coefficient_mJ_per_K2_per_mol_of_atoms": 1.35, "density_g_per_cm3": 13.83, "volume_Å3_per_atom": 16.62, "magnetic_order": "none", "formation_energy_with_spin_orbit_eV_per_atom": -0.205, "band_gap_with_spin_orbit_eV": 0.0, "states_at_fermi_level_with_spin_orbit_per_eV_per_atom": 0.58, "dimensions_of_bonding": 3, "is_polar": false, "nearest_neighbours_Å": {"Ta–Mo": 2.78}, "neighbours": {"Ta": "8 Mo at 2.78 Å and 6 Ta at 3.22 Å", "Mo": "8 Ta at 2.78 Å and 6 Mo at 3.22 Å"}, "lowest_mixture_of_other_formulas": [{"formula": "Ta5Mo4", "space_group": "P-3m1", "share_of_atoms": 0.562, "formation_energy_eV_per_atom": -0.185, "structure_is_by_analogy": true}, {"formula": "Ta3Mo4", "space_group": "I4/mmm", "share_of_atoms": 0.438, "formation_energy_eV_per_atom": -0.199, "structure_is_from": "Alexandria"}], "energy_above_that_mixture_meV_per_atom": -8}, "structure": {"cell": {"a": 3.215}, "sites": [["Ta", "1a", 0, 0, 0], ["Mo", "1b", 0.5, 0.5, 0.5]], "relaxed_in": "r²SCAN", "before_relaxation": {"source": "a calculated one from the Open Quantum Materials Database", "space_group": "Pm-3m", "cell": {"a": 3.228}, "sites": [["Ta", "1a", 0, 0, 0], ["Mo", "1b", 0.5, 0.5, 0.5]]}}, "notes_on_the_results": {"notes": ["Another structure of this formula, one from the Materials Project in space group Cmmm, lies 94 meV per atom above the crystal.", "The relaxed crystal is itself among the listed phases, one from OQMD.", "No lower state came from starting with parallel or opposed spins."]}, "run_times": {"relaxation_and_ground_state": ["The learned potential PET-MAD, first guess at the structure, which DFT may not use (2 atoms): 13 s on 4 vCPUs (Intel Xeon).", "r²SCAN single point, 9 runs: from 4 s (2 atoms, 256 k-points, spin-polarised) to 12 s (4 atoms, 1,024 k-points, spin-polarised, light settings) on 4 vCPUs (AMD EPYC), summing to 56 s.", "r²SCAN relaxation, 2 runs (2 atoms): 5 s (2,916 k-points, 5 steps) and 7 s (6,912 k-points, 4 steps) on 4 vCPUs (AMD EPYC).", "r²SCAN single point with band energies (2 atoms, 1,372 k-points, bands at 231 k-points): 4 s on 4 vCPUs (AMD EPYC).", "r²SCAN single point with density of states (2 atoms, 4,394 k-points): 8 s on 4 vCPUs (AMD EPYC).", "r²SCAN+SOC single point with density of states (2 atoms, 4,394 k-points): 12 s on 4 vCPUs (AMD EPYC).", "Together these used 7.0 vCPU-minutes."]}}